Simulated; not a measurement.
{"formula": "C6H12N5NaO5", "space_group": "P-1", "property": "band gap", "method": {"name": "HSE06, without phonons or spin–orbit coupling, but for the values that name the coupling", "program": "dft", "known_error": ""}, "notes": ["HSE06's band edges were sought on its k-mesh, at points where the ground state's bands lie at or near their edges, and where its own levels pointed to a narrower gap. So a place that symmetry doesn't fix is usually taken from those bands, and is only rough.", "Coordinates of k are in the reciprocal axes of the conventional cell."], "structure": {"cell": {"a": 6.812, "b": 7.227, "c": 12.032, "alpha": 79.56, "beta": 83.66, "gamma": 65.34}, "sites": [["Na", "2i", 0.0545, 0.1639, 0.0587], ["C", "2i", 0.136, 0.7056, 0.6292], ["C", "2i", 0.2499, 0.7546, 0.5356], ["C", "2i", 0.4115, 0.2237, 0.5535], ["C", "2i", 0.4362, 0.5982, 0.7411], ["C", "2i", 0.4446, 0.3551, 0.3505], ["C", "2i", 0.464, 0.7259, 0.5436], ["O", "2i", 0.119, 0.58, 0.819], ["O", "2i", 0.1251, 0.6317, 0.1124], ["O", "2i", 0.1655, 0.9117, 0.2191], ["O", "2i", 0.2509, 0.9202, 0.9343], ["O", "2i", 0.3264, 0.3062, 0.0035], ["N", "2i", 0.1581, 0.1746, 0.6534], ["N", "2i", 0.2132, 0.2311, 0.5477], ["N", "2i", 0.2291, 0.628, 0.7305], ["N", "2i", 0.3155, 0.1346, 0.7209], ["N", "2i", 0.478, 0.1636, 0.6603], ["H", "2i", -0.0292, 0.7249, 0.6266], ["H", "2i", 0.0304, 0.5803, 0.1628], ["H", "2i", 0.0567, 0.8898, 0.2749], ["H", "2i", 0.1549, 0.7263, 0.1506], ["H", "2i", 0.1681, 0.8155, 0.4566], ["H", "2i", 0.2813, -0.0008, 0.8643], ["H", "2i", 0.2934, 0.882, 0.2624], ["H", "2i", 0.2757, 0.4213, 0.0472], ["H", "2i", 0.2792, 0.3776, 0.9276], ["H", "2i", 0.2783, 0.385, 0.3392], ["H", "2i", 0.3941, 0.8362, 0.965], ["H", "2i", 0.4977, 0.5352, 0.8248]], "relaxed_in": "r²SCAN+rVV10", "starting_structure": "a measured one from the Crystallography Open Database"}, "values": {"band_gap_eV": 3.81, "gap_type": "indirect, but nearly direct", "valence_top_at": "zone-boundary point k = (0, 0.5, 0.5)", "conduction_bottom_at": "zone-boundary point k = (0, 0, 0.5)", "least_direct_gap_eV": 3.84, "least_direct_gap_at": "near k = (0.11, 0.42, −0.32)", "band_gap_with_spin_orbit_eV": 3.81}, "ground_state": {"method": "r²SCAN+rVV10", "program": "dft", "energy_above_hull_meV_per_atom": 233, "band_gap_eV": 3.02, "magnetic_order": "none"}, "notes_on_the_results": {"notes": ["Spin–orbit coupling doesn't change the gap in r²SCAN on this structure, and so is taken not to change HSE06's.", "The remaining notes are on the crystal's structure and ground state.", "Its volume ends 7% smaller than in the measured structure from which it began. The calculation leaves out thermal and zero-point expansion."]}, "run_times": {"this_property": ["HSE06 single point with band energies (58 atoms, 12 k-points, bands at 7 k-points): 27 s on 16 vCPUs (AMD EPYC).", "r²SCAN single point, 2 runs (58 atoms): 7 s (18 k-points) and 14 s (80 k-points) on 16 vCPUs (AMD EPYC).", "r²SCAN single point with band energies, 2 runs (58 atoms, 18 k-points): 16 s (bands at 44 k-points) and 68 s (bands at 89 k-points) on 16 vCPUs (Intel Xeon).", "r²SCAN+SOC single point with band energies (58 atoms, 18 k-points, with a search for the band edges over many further k-points): 36 s on 16 vCPUs (Intel Xeon).", "Together these used 45 vCPU-minutes.", "Of these, the runs added for a study of the band edges with spin–orbit coupling (methods run: r²SCAN, r²SCAN+SOC) used 38 vCPU-minutes.", "A calculation may also rest on runs that weren't added for it."]}}